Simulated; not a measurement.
{"step": "Al(iPr-amd)I* → Al(iPr-amd)* + I*", "abbreviations": {"iPr-amd": "N,N'-diisopropylacetamidinate, C8H17N2"}, "face": "θ-CuAl₂(001)", "about": "Part of a network of reactions for the thermal atomic layer deposition of CuAl2 on itself. The slab was cut from the crystal at rev-vdW-DF2's lattice (a = 6.044, c = 4.870 Å), and is 7.1 Å thick, with its lowest 55% of atoms held and Al outermost. In rev-vdW-DF2 it had the lowest surface energy of 29 endings of 9 low-index faces that aren't polar, each in its smallest cell, at chemical potentials midway between those of the film's equilibria with its two neighbouring solids. In rev-vdW-DF2's tests of this slab with Cl, CO and an adatom, a finer k-mesh than the energies' moved an energy of adsorption by up to 0.07 eV (5.8%), a wider cell (where the site was the same) by 0.02 eV (1.8%), and more held layers by 0.10 eV (8.0%), where the percentages are of those energies' mean size. The film is taken to be this form of the crystal, though it may grow in another, or be amorphous.", "method": "Plane-wave PAW DFT in our DFT code. rev-vdW-DF2 made the structures and vibrations, from starts that learned potentials proposed, and r²SCAN+rVV10, optB88-vdW and RPBE are single points on those structures. optB88-vdW is close kin to rev-vdW-DF2, so their agreement shows little, and RPBE has no dispersion, so it binds large fragments too weakly. A star marks what is adsorbed. Each fragment is alone in its cell on a clean face, where a film that grows is crowded and rough. Energies are electronic, with no zero-point energy unless they say so. The slab is Al80Cu30, with its lowest 60 atoms held, in a cell of 1.83 nm² by 27.5 Å, with a dipole correction. Its k-mesh is 2×2 shifted for structures and 3×3 for energies, which are extrapolated from a Gaussian smearing of 0.2 eV. Each energy had a search for lower electronic states. rev-vdW-DF2's also tested for a magnet, and the other methods have spin only where it found one. Wavenumbers are with the slab held still, so by the reduced mass the stretch of a bond to one of its atoms is too low, by up to about half where that atom is much the lighter. Reactants and products are each at their lowest found, and apart, from runs that aren't among those timed here. Atoms count as bonded within 1.22 times the sum of their covalent radii plus 0.1 Å, and hollows of different stacking aren't told apart.", "search": "The learned potential PET-MAD began 18 scans and 40 guesses with the bonds half made, and refined the lowest, which it also tried at 24 other places. Another learned potential climbed from 32 copies of the lowest tops. DFT tried 3 of the lowest paths, and a lower one may exist. Moves between sites and conformers are taken to be faster than the step. One calculator jumped between all these structures, which is the likely cause of any warning on its trajectory's energy.", "known_errors": ["Against 15 barriers of small molecules on Ru, Rh, Ir and NiAl, derived from measurements (three are those of functionals that match molecular beams, one of them RPBE), the mean absolute error was 0.41 eV (46% of the mean size) in rev-vdW-DF2, 0.50 (55%) in r²SCAN+rVV10, 0.35 (39%) in optB88-vdW and 0.16 (18%) in RPBE. On average rev-vdW-DF2 put the 7 from the gas 0.56 eV (77%) too low, the 5 splittings on the surface 0.29 eV (31%) too low and the 3 recombinations 0.28 eV (22%) too high. In rev-vdW-DF2, 29 differences between them of over 0.2 eV (0.87 on average) were 58% off, and 86% had the right sign. So rev-vdW-DF2 missed our pass mark (0.2 eV and 25%, with differences under 50% off and 85% right in sign). RPBE met it. Trends between faces are barely tested. No measured case had a halogen, a precursor or a large ligand, or was on Mo or a silicide.", "In all 26 whole reactions that were checked against tabulated enthalpies (of metal halides, carbonyls and RuO₄), all four methods put the way from the gaseous precursor to the film too far uphill, by a mean 1.6 to 1.9 eV a molecule (47% to 57% of the mean size). Their spread doesn't show this error, and how it's shared among the steps is unknown.", "A random 162 steps were searched again on PET-MAD alone, about three times as hard and from another seed. In rev-vdW-DF2 its top was over 0.1 eV lower (about 14% of a typical barrier) in 24, and that much higher in 11. Only 10 of the lower ones were converged saddles that lead to the products, and those were at most 0.5 eV lower.", "As a test of the program alone, VASP made r²SCAN+rVV10 single points on the same structures for 1099 steps of smaller fragments without spin. Its barriers differed from our DFT code's by a mean 0.004 eV (0.6% of their mean size), and by at most 0.03."], "outcome": "The top is a saddle that was converged on DFT's forces, with a negative curvature along its mode. DFT relaxations from its two sides gave the structures before and after it. Those could stop at 0.05 eV/Å, so either may be a shelf and no true minimum.", "top_above_the_reactants_eV": {"rev-vdW-DF2": 0.34, "r²SCAN+rVV10": 0.26, "optB88-vdW": 0.44, "RPBE": 0.46, "range": "0.20 eV, 53% of their mean size (0.18 eV without RPBE)"}, "reaction_energy_eV": {"rev-vdW-DF2": 0.2, "r²SCAN+rVV10": -0.06, "optB88-vdW": 0.37, "RPBE": 0.25, "range": "0.43 eV, 195% of their mean size (0.43 eV without RPBE)", "signs": "differ"}, "rates": {"about": "By transition-state theory, at kT/h over the highest in free energy of the top and the two sides, with no tunnelling, diffusion or count of equivalent paths. Where two fragments meet, a constant is per site, and is to be multiplied by both coverages. The adsorbate's atoms vibrate harmonically on a rigid slab, with imaginary modes and those under 50 cm⁻¹ raised to that, which understates the entropy of what is loosely bound.", "°C": [200, 300, 400], "forward": {"rev-vdW-DF2_zero_point_change_to_the_top_eV": -0.02, "rev-vdW-DF2_prefactor_over_the_top_at_300_°C_per_s": "3.4e+12", "log10_rate_constant_per_s": {"rev-vdW-DF2": [9.1, 9.7, 10.2], "r²SCAN+rVV10": [10.0, 10.4, 10.8], "optB88-vdW": [8.0, 8.8, 9.4], "RPBE": [7.8, 8.6, 9.2], "range": [2.2, 1.8, 1.6], "range_without_RPBE": [2.0, 1.6, 1.4]}}, "backward": {"rev-vdW-DF2_zero_point_change_to_the_top_eV": 0.0, "rev-vdW-DF2_prefactor_over_the_top_at_300_°C_per_s": "1.4e+12", "log10_rate_constant_per_s": {"rev-vdW-DF2": [10.8, 11.0, 11.2], "r²SCAN+rVV10": [8.8, 9.4, 9.8], "optB88-vdW": [11.5, 11.6, 11.7], "RPBE": [9.9, 10.3, 10.6], "range": [2.7, 2.2, 1.9], "range_without_RPBE": [2.7, 2.2, 1.9]}}}, "in_rev-vdW-DF2": {"apart": {"Al(iPr-amd)I*": "Al to 2 Al; C to 1 Al; N to 1 Al (×2)", "Al(iPr-amd)*": "Al to 4 Al and 1 Cu; C to 1 Al; N to 1 Al (×2)", "I*": "I to 2 Al"}, "along_the_path": {"before": {"eV_against_the_top_on_the_structures_mesh": -0.24, "parting_Al1–I29_Å": 2.69, "bonded": "Al to 4 Al and 1 Cu; C to 1 Al; N to 1 Al (×2); I to 1 Al"}, "top": {"eV_against_the_top_on_the_structures_mesh": 0.0, "parting_Al1–I29_Å": 3.9, "bonded": "Al to 4 Al and 1 Cu; C to 1 Al; N to 1 Al (×2); I to 1 Al"}, "after": {"eV_against_the_top_on_the_structures_mesh": -0.21, "parting_Al1–I29_Å": 5.06, "bonded": "Al to 4 Al and 1 Cu; C to 1 Al; N to 1 Al (×2); I to 1 Al"}}, "at_the_top": {"bonds_to_the_slab_Å": {"Al1–Cu(s)": [2.56], "Al1–Al(s)": [2.65, 2.73, 2.8, 3.02], "C6–Al(s)": [2.2], "N7–Al(s)": [1.98], "N18–Al(s)": [1.91], "I29–Al(s)": [2.79]}, "own_bonds_Å": {"C2–C6": 1.52, "Al1–N7": 2.01, "C6–N7": 1.52, "N7–C8": 1.5, "C8–C10": 1.53, "C8–C14": 1.53, "Al1–N18": 2.04, "C6–N18": 1.52, "N18–C19": 1.5, "C19–C21": 1.53, "C19–C25": 1.53}, "bader_charge_e": -1.98, "bader_charges_e": {"Al1": 1.12, "C2": 0.01, "C6": -0.04, "N7": -1.49, "C8": 0.33, "C10": 0.01, "C14": 0.01, "N18": -1.5, "C19": 0.31, "C21": 0.01, "C25": 0.01, "I29": -0.67}, "work_function_eV": {"clean": 4.06, "with_it": 3.71}, "d_band_centre_of_the_bonded_atoms_when_clean_eV": -3.81, "largest_move_of_a_slab_atom_Å": 0.62, "wavenumbers_cm-1": "26i 39 65 77 86 89 101 108 112 145 170 190 207 221 231 235 237 256 258 286 291 322 352 354 377 403 410 445 493 559 606 674 747 756 822 843 893 895 917 922 928 951 1025 1056 1068 1095 1108 1114 1123 1148 1155 1298 1307 1320 1339 1344 1351 1357 1362 1368 1410 1416 1418 1426 1431 1433 1437 1444 1445 1456 2896 2898 2909 2921 2921 2928 2944 2977 2981 2986 2987 2990 2994 3001 3014 3017 3028", "structure_Å": "Al1 0.00 0.00 1.67; C2 -3.53 -1.25 2.81; H3 -3.27 -1.23 3.88; H4 -3.87 -2.27 2.56; H5 -4.40 -0.59 2.66; C6 -2.41 -0.85 1.86; N7 -1.90 0.58 1.99; C8 -2.26 1.34 3.24; H9 -2.38 0.59 4.04; C10 -1.14 2.28 3.67; H11 -0.19 1.74 3.86; H12 -1.43 2.79 4.60; H13 -0.94 3.04 2.90; C14 -3.57 2.12 3.12; H15 -3.89 2.48 4.10; H16 -4.38 1.52 2.68; H17 -3.42 3.01 2.47; N18 -1.13 -1.67 1.96; C19 -0.75 -2.52 3.14; H20 0.25 -2.89 2.85; C21 -1.62 -3.75 3.37; H22 -1.08 -4.46 4.03; H23 -1.82 -4.28 2.43; H24 -2.58 -3.52 3.86; C25 -0.54 -1.72 4.43; H26 -1.48 -1.33 4.85; H27 -0.07 -2.36 5.19; H28 0.15 -0.87 4.26; I29 3.15 -2.03 2.73; Cu(s) 0.13 -0.16 -0.88; Al(s) -1.82 1.41 0.20; Al(s) 1.53 1.70 0.33; Al(s) -0.79 -2.23 0.18; Al(s) 2.08 -1.60 0.19; Al(s) -3.49 -1.05 -0.05"}}, "notes": ["Whatever has over nine atoms other than H is in a wider cell than the rest. Each energy is taken against its own cell's clean slab."], "run_times": ["a search for a fragment's poses with the learned potential PET-MAD (139 atoms): 1,003 s on 16 vCPUs (AMD EPYC).", "a search for a step's saddles with the learned potential PET-MAD (139 atoms): 1,244 s on 16 vCPUs (AMD EPYC).", "rev-vdW-DF2 search for a saddle and its ends in our DFT code, with the learned potential PET-MAD choosing the steps, 2 runs (139 atoms): 750 to 943 s each on 16 vCPUs (AMD EPYC).", "rev-vdW-DF2 relaxation of a slab in our DFT code (110 atoms): 31 s on 16 vCPUs (AMD EPYC).", "rev-vdW-DF2 single point on a slab in our DFT code, with a search for lower electronic states, 3 runs (110 to 139 atoms): 26 to 348 s each on 16 vCPUs (AMD EPYC).", "r²SCAN+rVV10 single point on a slab in our DFT code, with a search for lower electronic states, 2 runs (110 to 139 atoms): 165 to 738 s each on 16 vCPUs (AMD EPYC, Intel Xeon).", "optB88-vdW single point on a slab in our DFT code, with a search for lower electronic states, 2 runs (110 to 139 atoms): 61 to 179 s each on 16 vCPUs (AMD EPYC).", "RPBE single point on a slab in our DFT code, with a search for lower electronic states, 2 runs (110 to 139 atoms): 47 to 72 s each on 16 vCPUs (AMD EPYC).", "searches for saddles and their ends with a learned potential, and not DFT (139 atoms): 10 s on one shared H100.", "rev-vdW-DF2 force constants of an adsorbate by finite differences in our DFT code, 5 runs (139 atoms): 734 to 2,815 s each on 16 vCPUs (AMD EPYC, Intel Xeon)."]}